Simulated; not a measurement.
{"title": "On LaF₃(0001), one La atom takes 2 NH₂ in exchange for the surface's halide", "sort": "ligand exchange", "process": "A model of a step in thermal atomic layer etching. Materials and reagents are varied systematically, so this pair needn't be a known or workable etch.", "surface": "LaF₃(0001). The reacting atom is one of the top La atoms, chosen for its low coordination. It starts with 9 F as neighbours, of which no F is terminal.", "notation": "Each energy is that of its equation's right side less the left, so it's negative where energy is released. What isn't in square brackets is a gas.", "series": [{"series": "On fluorides and fluorinated surfaces, a metal atom takes 2 NH₂ in exchange for the surface's halide", "what_changes": "the surface", "here": "LaF₃(0001)"}, {"series": "On LaF₃(0001), one La atom takes 2 of an anionic ligand in exchange for the surface's halide", "what_changes": "the ligand", "here": "NH₂"}, {"series": "On LaF₃(0001), one La atom takes one NH₂ after another", "what_changes": "their number", "here": 2}], "method": {"slab": "The slab was cut from the crystal, at r²SCAN+rVV10's lattice, as a stoichiometric and nonpolar one whose ending the learned potential PET-MAD chose. Both its sides were relaxed in r²SCAN+rVV10 before its lowest atoms were held. For this record DFT relaxed all but the 24 held atoms of the slab's 108 (La₂₇F₈₁), in a periodic cell of 12.39 by 12.39 Å at 60° (1.33 nm²) that is 30 Å high.", "dft": "Plane-wave PAW DFT in our DFT code, with a cutoff of 570 eV (around which the plane waves fade out), the Γ point alone, Gaussian smearing of 0.02 eV and a dipole correction. Each gas is one molecule in a box, at the same cutoff. Structures were converged on r²SCAN+rVV10's own forces, to 0.03 eV/Å unless a doubt says otherwise, by our optimiser, in which a learned potential only chooses the next point. Each energy is then a single point with a search for lower electronic states, magnetic ones included. The values in HSE06-D3(BJ), rev-vdW-DF2, RPBE and ωB97M-V are such single points on r²SCAN+rVV10's structures, and not those methods' own minima or saddles. RPBE has no dispersion term, so can put a state that dispersion binds, as it does a large adsorbed molecule, far too high.", "search": "Each changed surface was searched with the potential PET-MAD-S 1.6, learned from r²SCAN without spin, with D3(BJ) added, in 144 to 480 relaxations from random starts, short hot dynamics, ligands placed anew and hops of anions. Only forms in which every ligand is whole and bonded to the reacting atom, and no other metal atom has moved by over 1.6 Å, were counted. Those counts include a deeper search, from new starts and with more moves of anions, for the surface with 2 NH₂ on its La atom and 2 F fewer and the surface without its La atom and 3 F. The vacancy was also searched without the limit on moves, which gained 0.1 eV at most. Molecules' shapes and spins were searched with the learned potential OrbMol-v2. DFT relaxed the lowest one or few of each, and its own lowest is given. A lower form may exist.", "crystal": "The bulk crystal is LaF₃ in the space group P-3c1, relaxed in r²SCAN+rVV10, with a 4×4×3 mesh of k-points."}, "known_errors": ["This sort missed our check against the temperatures at which chlorosilanes and TiCl₄ begin to etch fluoride powders, which tests only an order. Over 17 cases, the energy of an atom's whole removal from one flat face in r²SCAN+rVV10 put 28 of 38 like pairs (74%) in the measured order, where the mark was 75% and chance gives 50%. Those cases rest on seven slabs, and no other ligand or sort of surface was tested.", "A search with twice the effort and another seed led DFT to a form of one of the changed surfaces over 0.1 eV lower in 11 of 46 repeated cases (by up to 1.33 eV). Those repeats were made without any deeper search. On halides, slabs with 1.5 to 2.1 times the atoms changed 12 cases' energies by 0.076 eV on average (2.1% of their mean size), and by at most 0.22. VASP, on the same structures and where it found the same total moments, changed 26 cases' energies by 0.035 eV on average (1.3% of their mean size), and by at most 0.18. A finer k-mesh changed 24 cases' energies by 0.007 eV on average (0.2% of their mean size), and by at most 0.08.", "With two or more ligands on the atom, one search alone can miss a far lower form. ", "Molecules and crystals passed our check of the changes between like cases, against measured or tabulated enthalpies, which include the vibrations that these energies lack. r²SCAN+rVV10's mean errors, with their shares of the enthalpies' mean size, were 0.17 eV (5%) for 19 sublimations of halides, 0.10 eV (9%) for 13 gaseous dimers and adducts, 0.31 eV (33%) for 9 gas reactions that each exchange two to four F for Cl (half of it from InF₃ alone) and 0.33 eV (35%) for 4 reactions that form gaseous acetylacetonates. In the first two groups its values mostly lie above the enthalpies. On r²SCAN+rVV10's structures the four shares were 4, 8, 50 and 52% in HSE06-D3(BJ); 11, 10, 39 and 46% in rev-vdW-DF2; 43, 42, 41 and 53% in RPBE; 4, 5, 35 and 24% in ωB97M-V.", "Energies are electronic ones, extrapolated to no smearing, with no zero-point, thermal or entropy terms and no spin–orbit coupling. They hold for this slab and coverage, and the slab's size wasn't varied for this case.", "These are differences between minima. No barrier was calculated, nor any decomposition of the ligands, and each gas is the one written molecule, though some would condense or form larger ones."], "values": [{"quantity": "energy to take up the last ligand from its acid", "definition": "[the surface with 1 NH₂ on its La atom and 1 F fewer] + NH₃ → [the surface with 2 NH₂ on its La atom and 2 F fewer] + HF", "eV": {"r²SCAN+rVV10": 1.69, "HSE06-D3(BJ)": 1.56, "rev-vdW-DF2": 1.63, "RPBE": 1.77, "ωB97M-V": 1.66}, "agreement": "The 4 methods with dispersion agree on the sign, and span 0.13 eV, or 8% of r²SCAN+rVV10's value. RPBE, without dispersion, has the same sign as r²SCAN+rVV10."}, {"quantity": "energy for the atom to leave with its ligands", "definition": "[the surface with 2 NH₂ on its La atom and 2 F fewer] → [the surface without its La atom and 3 F] + LaF(NH₂)₂", "eV": {"r²SCAN+rVV10": 6.25, "HSE06-D3(BJ)": 5.89, "rev-vdW-DF2": 5.3, "RPBE": 2.77, "ωB97M-V": 6.41}, "agreement": "The 4 methods with dispersion agree on the sign, and span 1.11 eV, or 18% of r²SCAN+rVV10's value. RPBE, without dispersion, has the same sign as r²SCAN+rVV10."}, {"quantity": "energy for the atom to leave as its plain halide", "definition": "[the starting surface] → [the surface without its La atom and 3 F] + LaF₃", "eV": {"r²SCAN+rVV10": 6.3, "HSE06-D3(BJ)": 5.88, "rev-vdW-DF2": 5.32, "RPBE": 3.04, "ωB97M-V": 6.5}, "agreement": "The 4 methods with dispersion agree on the sign, and span 1.18 eV, or 19% of r²SCAN+rVV10's value. RPBE, without dispersion, has the same sign as r²SCAN+rVV10."}, {"quantity": "energy of the whole removal from this site", "definition": "[the starting surface] + 2 NH₃ → [the surface without its La atom and 3 F] + LaF(NH₂)₂ + 2 HF", "eV": {"r²SCAN+rVV10": 9.47, "HSE06-D3(BJ)": 8.87, "rev-vdW-DF2": 8.41, "RPBE": 6.15, "ωB97M-V": 9.58}, "agreement": "The 4 methods with dispersion agree on the sign, and span 1.17 eV, or 12% of r²SCAN+rVV10's value. RPBE, without dispersion, has the same sign as r²SCAN+rVV10."}, {"quantity": "energy of the whole removal from the bulk crystal", "definition": "[one La atom's share of the bulk crystal] + 2 NH₃ → LaF(NH₂)₂ + 2 HF", "eV": {"r²SCAN+rVV10": 7.73, "HSE06-D3(BJ)": 7.4, "rev-vdW-DF2": 7.02, "RPBE": 5.49, "ωB97M-V": 7.81}, "agreement": "The 4 methods with dispersion agree on the sign, and span 0.79 eV, or 10% of r²SCAN+rVV10's value. RPBE, without dispersion, has the same sign as r²SCAN+rVV10."}], "notes": ["In the search for the surface with 2 NH₂ on its La atom and 2 F fewer, the learned potential met a form 0.16 eV below its own lowest, in which a ligand was no longer bonded to the reacting atom, and which DFT didn't calculate. That form was passed over, so the state may be metastable."], "states": {"about": "All of these are r²SCAN+rVV10's, unless a key names another method. An atom's number is its place in the cell, and a bonded neighbour is any atom within about 1.3 times the sum of the covalent radii. A slab's gap and edges are those of the whole thin slab at its k-points, surface states and underside included, so they aren't the material's own. Where a molecule has no bound empty level, its LUMO is a state of its box. The dipole is the whole cell's, and is positive where its positive end is on top. Numbers differ from state to state. Positions are those of the reacting atom, its ligands and their bonded neighbours, or of the atoms around a vacancy, with the vacuum along +z.", "each": [{"state": "the starting surface", "formula": "La₂₇F₈₁", "bonded_neighbours_Å": {"La27": "9 F at 2.37 to 2.97"}, "bonds_that_tie_it_to_the_surface_Å": {"La27": [2.37, 2.41, 2.42, 2.43, 2.48, 2.49, 2.51, 2.59, 2.97]}, "bader_charges_e": {"La27": 2.39}, "gap_eV": {"r²SCAN+rVV10": 6.93, "HSE06-D3(BJ)": 9.03}, "band_edges_from_the_vacuum_eV": {"r²SCAN+rVV10": {"highest_filled": -8.97, "lowest_empty": -2.04}, "HSE06-D3(BJ)": {"highest_filled": -10.04, "lowest_empty": -1.01}}, "dipole_e_Å": 0.01, "positions_Å": "La27 4.07 2.27 14.47; F65 6.55 1.16 13.26; F75 4.26 2.13 12.07; F83 3.93 4.47 13.26; F84 1.91 1.52 13.26; F85 4.13 0.00 13.67; F86 2.06 3.58 15.10; F87 6.19 3.58 14.66; F98 5.65 0.96 15.67; F99 2.54 0.83 15.67"}, {"state": "the surface with 1 NH₂ on its La atom and 1 F fewer", "formula": "La₂₇NH₂F₈₀", "other_starts_relaxed_by_dft_lie_higher_by_eV": [0.02, 0.2, 0.26], "bonded_neighbours_Å": {"La27": "8 F at 2.40 to 2.80, N108 2.53"}, "bonds_that_tie_it_to_the_surface_Å": {"La27": [2.4, 2.43, 2.45, 2.48, 2.51, 2.53, 2.69, 2.8]}, "ligands'_bonds_to_metal_atoms_Å": ["NH₂: N108–La7 2.55, N108–La27 2.53"], "rise_from_its_starting_place_Å": 0.01, "bader_charges_e": {"La27": 2.35, "N108": -1.32, "sum over the ligands": -0.65}, "gap_eV": {"r²SCAN+rVV10": 4.38, "HSE06-D3(BJ)": 6.03}, "dipole_e_Å": 0.08}, {"state": "the surface with 2 NH₂ on its La atom and 2 F fewer", "formula": "La₂₇N₂H₄F₇₉", "other_starts_relaxed_by_dft_lie_higher_by_eV": [0.0, 0.1, 0.1], "bonded_neighbours_Å": {"La27": "F85 2.39, F75 2.47, F86 2.50, F87 2.51, F83 2.56, F84 2.70, F65 2.79, N107 2.58, N110 2.60"}, "bonds_that_tie_it_to_the_surface_Å": {"La27": [2.39, 2.47, 2.5, 2.51, 2.56, 2.7, 2.79]}, "ligands'_bonds_to_metal_atoms_Å": ["NH₂: N107–La7 2.54, N107–La27 2.58", "NH₂: N110–La14 2.53, N110–La27 2.60"], "rise_from_its_starting_place_Å": 0.06, "bader_charges_e": {"La27": 2.31, "N107": -1.3, "N110": -1.3, "sum over the ligands": -1.34}, "gap_eV": {"r²SCAN+rVV10": 4.28, "HSE06-D3(BJ)": 5.8}, "band_edges_from_the_vacuum_eV": {"r²SCAN+rVV10": {"highest_filled": -6.09, "lowest_empty": -1.81}, "HSE06-D3(BJ)": {"highest_filled": -6.76, "lowest_empty": -0.96}}, "dipole_e_Å": 0.17, "positions_Å": "La7 6.11 -1.15 14.48; La14 2.16 -1.18 14.48; La27 4.11 2.25 14.54; F65 6.45 1.29 13.35; F75 4.18 2.06 12.08; F83 4.08 4.48 13.28; F84 1.85 1.37 13.34; F85 4.13 -0.01 13.76; F86 2.04 3.57 14.99; F87 6.22 3.57 14.89; N107 5.64 0.80 16.03; H108 6.44 1.24 16.50; H109 5.11 0.42 16.81; N110 2.58 0.77 16.03; H111 3.13 0.40 16.80; H112 1.79 1.20 16.50"}, {"state": "NH₃", "formula": "NH₃", "bonded_neighbours_Å": {"H1": "N2 1.01"}, "bader_charges_e": {"H1": 0.35, "N2": -1.05}}, {"state": "HF", "formula": "HF", "bonded_neighbours_Å": {"H1": "F2 0.92"}, "bader_charges_e": {"H1": 0.72, "F2": -0.72}}, {"state": "the surface without its La atom and 3 F", "formula": "La₂₆F₇₈", "other_starts_relaxed_by_dft_lie_higher_by_eV": [0.05, 0.15], "bonded_neighbours_Å": {"F82": "La15 2.37, La26 2.47, La14 2.67", "F73": "La25 2.37, La26 2.58, La24 2.66", "F81": "La5 2.45, La24 2.46, La22 2.61", "F94": "La7 2.43, La19 2.55, La25 2.61", "F84": "La19 2.33, La22 2.37", "F83": "La7 2.31, La14 2.42", "F95": "La14 2.32, La15 2.37", "La15": "8 F at 2.37 to 2.96"}, "gap_eV": {"r²SCAN+rVV10": 6.39, "HSE06-D3(BJ)": 8.53}, "dipole_e_Å": 0.2, "positions_Å": "La15 0.14 2.26 14.46; F73 4.30 2.24 11.92; F81 4.04 4.77 13.41; F82 2.01 1.29 13.35; F83 4.10 -0.75 15.29; F84 -5.83 3.83 15.07; F94 6.53 1.07 13.49; F95 1.17 0.60 15.81"}, {"state": "LaF(NH₂)₂", "formula": "LaN₂H₄F", "bonded_neighbours_Å": {"La1": "F2 2.13, N6 2.28, N3 2.28"}, "bader_charges_e": {"La1": 2.11, "F2": -0.77, "N3": -1.34, "N6": -1.34}, "homo_lumo_gap_eV": {"r²SCAN+rVV10": 4.04, "HSE06-D3(BJ)": 4.48}, "positions_Å": "La1 9.15 7.28 8.24; F2 10.51 6.32 9.56; N3 9.86 9.00 6.91; H4 9.28 9.63 6.38; H5 10.81 9.32 6.77; N6 6.91 7.21 8.63; H7 6.20 7.77 8.17; H8 6.42 6.66 9.33"}, {"state": "LaF₃", "formula": "LaF₃", "bonded_neighbours_Å": {"La1": "F2 2.10, F3 2.10, F4 2.10"}, "bader_charges_e": {"La1": 2.24, "F4": -0.75}}]}, "run_times": ["r²SCAN+rVV10 relaxation in our DFT code, with the learned potential PET-MAD choosing the steps, 15 runs (104 to 112 atoms): 36 to 127 s each on 16 vCPUs (AMD EPYC, Intel Xeon).", "r²SCAN+rVV10 single point in our DFT code, with a search for lower electronic states, 15 runs (104 to 112 atoms): 54 to 374 s each on 16 vCPUs (AMD EPYC, AMD EPYC 9755, Intel Xeon).", "search for low forms with the learned potential PET-MAD and D3(BJ), 7 runs (104 to 112 atoms): 1,138 to 3,701 s each on 16 vCPUs (AMD EPYC, Intel Xeon).", "search for low forms with the learned potential PET-MAD and D3(BJ) (108 atoms): 1,878 s on 32 vCPUs (AMD EPYC).", "rev-vdW-DF2 single point in our DFT code, with a search for lower electronic states, 5 runs (104 to 112 atoms): 42 to 167 s each on 16 vCPUs (AMD EPYC, AMD EPYC 9755).", "RPBE single point in our DFT code, with a search for lower electronic states, 5 runs (104 to 112 atoms): 34 to 98 s each on 16 vCPUs (AMD EPYC, AMD EPYC 9755, Intel Xeon).", "HSE06-D3(BJ) single point in our DFT code, with a search for lower electronic states, 4 runs (104 to 112 atoms): 15 to 18 s each on one H100.", "ωB97M-V single point in our DFT code, with a search for lower electronic states, 3 runs (104 to 108 atoms): 33 to 36 s each on one H200.", "ωB97M-V single point in our DFT code, with a search for lower electronic states, 2 runs (110 to 112 atoms): 36 to 47 s each on one H100.", "search for a molecule's low forms with the learned potential OrbMol-v2, 4 runs (2 to 8 atoms): 16 to 28 s each on 8 vCPUs (AMD EPYC).", "r²SCAN+rVV10 relaxation of a molecule in our DFT code, with the learned potential OrbMol-v2 choosing the steps, 4 runs (2 to 8 atoms): 12 to 36 s each on 16 vCPUs (AMD EPYC, Intel Xeon).", "r²SCAN+rVV10 single point of a molecule in our DFT code, with a search for lower electronic states, 4 runs (2 to 8 atoms): 30 to 81 s each on 8 vCPUs (AMD EPYC, Intel Xeon).", "rev-vdW-DF2 single point of a molecule in our DFT code, with a search for lower electronic states, 4 runs (2 to 8 atoms): 18 to 51 s each on 8 vCPUs (AMD EPYC, AMD EPYC 9755, Intel Xeon).", "RPBE single point of a molecule in our DFT code, with a search for lower electronic states, 4 runs (2 to 8 atoms): 9 to 33 s each on 8 vCPUs (AMD EPYC, AMD EPYC 9755, Intel Xeon).", "HSE06-D3(BJ) single point of a molecule in our DFT code, with a search for lower electronic states, 4 runs (2 to 8 atoms): 19 to 66 s each on 8 vCPUs (AMD EPYC, AMD EPYC 9755, Intel Xeon).", "ωB97M-V single point of a molecule in our DFT code, with a search for lower electronic states, 3 runs (2 to 4 atoms): 66 to 191 s each on 8 vCPUs (AMD EPYC, Intel Xeon).", "a run of our DFT code that needed more memory (8 atoms): 79 s on 8 vCPUs (AMD EPYC 9755).", "ωB97M-V single point of a molecule in our DFT code, with a search for lower electronic states (8 atoms): 16 s on one H100.", "HSE06-D3(BJ) single point in our DFT code, with a search for lower electronic states (104 atoms): 16 s on one H200.", "r²SCAN+rVV10 single point of the bulk crystal in our DFT code, with a search for lower electronic states (24 atoms): 11 s on 16 vCPUs (AMD EPYC).", "rev-vdW-DF2 single point of the bulk crystal in our DFT code, with a search for lower electronic states (24 atoms): 9 s on 16 vCPUs (AMD EPYC).", "RPBE single point of the bulk crystal in our DFT code, with a search for lower electronic states (24 atoms): 9 s on 16 vCPUs (AMD EPYC).", "HSE06-D3(BJ) single point of the bulk crystal in our DFT code, with a search for lower electronic states (24 atoms): 364 s on 16 vCPUs (AMD EPYC).", "ωB97M-V single point of the bulk crystal in our DFT code, with a search for lower electronic states (24 atoms): 36 s on one H200."]}